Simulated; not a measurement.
{"formula": "SrCa2Pd6Pt3", "space_group": "R-3m", "property": "optical response and colour of a metal", "method": {"name": "r²SCAN", "program": "dft", "known_error": "In our tests on 21 metals, its reflectance near 633 nm missed the measured one by 4 percentage points in the median, but by 19 to 28 in copper, TiN and AuAl₂, and in an earlier test by 38 in VN."}, "notes": ["The spectrum is that of independent particles, without local fields or spin–orbit coupling. The free electrons' damping isn't calculated, but taken as 0.1 eV. The transitions between bands are smeared by 0.1 eV, and their lifetimes, which would smooth peaks and dips, are left out.", "A reflectance is a flat surface's at normal incidence, and the colour is that of its mirror reflection in daylight. They and ε are means over polarisations. The film is free-standing and has that mean ε, and the sunlight is AM1.5G. The sphere is far smaller than the wavelength, and a value for a range is a mean over photon energy.", "The lowest plasmon is taken as the first energy at which ε₁ rises through zero with an ε₂ under 2, or under 5 if that zero is sharp. The strongest peak of energy loss can lie far higher. Over 8 eV ε₁ often grazes zero, so the plasmon can be many eV wide, and another zero could have counted. Its energy hasn't been tested against measurement."], "structure": {"cell": {"a": 5.422, "c": 26.325}, "sites": [["Sr", "3a", 0, 0, 0], ["Ca", "6c", 0, 0, 0.141], ["Pd", "18h", 0.1654, 0.8346, 0.2488], ["Pt", "3b", 0, 0, 0.5], ["Pt", "6c", 0, 0, 0.3322]], "relaxed_in": "r²SCAN", "starting_structure": "a calculated one from the Open Quantum Materials Database"}, "values": {"unscreened_plasma_energy_of_free_electrons_eV": 3.04, "least_unscreened_plasma_energy_over_polarisations_eV": 2.79, "polarisation_of_plasmon_and_onset": "across c", "lowest_plasmon_eV": 8.76, "interband_onset_eV": null, "reflectance_percent": {"450 nm": 54, "550 nm": 60, "633 nm": 62, "650 nm": 62}, "permittivity_at_633_nm": {"ε1": -7.7, "ε2": 21}, "interband_ε2": {"0.5 eV": 62, "0.75 eV": 55, "1 eV": 50, "1.25 eV": 36, "1.5 eV": 25, "2 eV": 20, "3 eV": 10, "5 eV": 5.2}, "plasmonic_quality_−ε1/ε2_at_633_nm": 0.37, "colour_CIELAB": {"L*": 81, "a*": 0, "b*": 5, "C*": 5}, "sunlight_absorbed_by_an_opaque_piece_percent": 38, "daylight_through_a_10_nm_film_percent": 25, "width_of_hyperbolic_range_eV": 0.0, "absorption_of_a_small_sphere_in_water_um2_per_um3": {"400 to 700 nm": 18, "700 to 1350 nm": 4.8}, "mean_interband_ε2_from_800_to_2500_nm": 44}, "ground_state": {"method": "r²SCAN", "program": "dft", "energy_above_hull_meV_per_atom": 66, "magnetic_order": "none"}, "notes_on_the_results": {"notes": ["The free electrons' plasma energy is 3.04 eV (3.2 across c and 2.8 along c). The plasmon is given for light polarised across c, where the crystal conducts best. With the transitions between bands, the lowest plasmon lies at 8.76 eV, where that polarisation's ε₁ rises through zero and ε₂, with the free electrons' part, is 1.5.", "For light polarised across c, the ε₂ of the transitions between bands is already over 1 at 0.3 eV, the lowest energy that is looked at, so no onset is given. A clear window, in which it stays under 1 just above the plasmon, is looked for only where the plasmon lies under 5 eV.", "At 633 nm, by axis, ε is −4.3 + 19i across c and −15 + 24i along c. Depending on the polarisation, it reflects 58% across c and 70% along c, a contrast of 12 points.", "The absorption of a small sphere of it in water has no strong, clear peak between 0.5 and 5 eV, but rises to 96 μm² per μm³ by 5 eV. The sphere's plasmon needs ε₁ near −3.5 and a small ε₂.", "From 0.59 eV to 0.90 eV, ε₁ is negative for one polarisation and positive for another. But to count as hyperbolic it has to be larger in size than ε₂ in both, and no such range is 0.05 eV wide. Within that stretch it comes nearest at 0.80 eV, where ε is −7.7 + 44i across c and 21 + 85i along c."]}, "run_times": {"this_property": ["r²SCAN single point with independent-particle optics (12 atoms, 256 k-points, 223 bands, k·p interpolation between the k-points): 3.0 min on 4 vCPUs (Intel Xeon)."]}}